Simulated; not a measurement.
{"layers_of": "MeCp", "formula": "C6H7", "series": "Only the coverage changes.", "abbreviations": {"MeCp": "methylcyclopentadienyl, C6H7"}, "face": "ScSi(010)", "about": "Part of a network of reactions for the thermal atomic layer deposition of ScSi on itself. The slab was cut from the crystal at rev-vdW-DF2's lattice (a = 3.975, b = 9.870, c = 3.658 Å), and is 7.6 Å thick, with its lowest 50% of atoms held and Sc and Si outermost. In rev-vdW-DF2 it had the lowest surface energy of 26 endings of 9 low-index faces that aren't polar, each in its smallest cell, at chemical potentials midway between those of the film's equilibria with its two neighbouring solids. In rev-vdW-DF2's tests of this slab with Cl, CO and an adatom, a finer k-mesh than the energies' moved an energy of adsorption by up to 0.01 eV (0.6%), a wider cell (where the site was the same) by 0.007 eV (0.3%), and more held layers by 0.02 eV (1.1%), where the percentages are of those energies' mean size. Its low work function can bring the program's warning of density in the vacuum, but 7.5 Å more vacuum moved the energies of HN(CH₃)₂, CH₃ and Br by at most 0.001 eV (0.1% of their binding).", "method": "Plane-wave PAW DFT in our DFT code. rev-vdW-DF2 made the structures and vibrations, from starts that learned potentials proposed, and r²SCAN+rVV10, optB88-vdW and RPBE are single points on those structures. optB88-vdW is close kin to rev-vdW-DF2, so their agreement shows little. RPBE has no dispersion, so it binds large fragments too weakly, to the slab and to each other. A star marks what is adsorbed. Energies are electronic, with no zero-point energy unless they say so. PET-MAD ran with D3 dispersion. The slab is Sc44Si44, with its lowest 44 atoms held, in a cell of 1.60 nm² by 27.5 Å, with a dipole correction. Its k-mesh is 2×2 shifted for structures and 2×2 shifted for energies, which are extrapolated from a Gaussian smearing of 0.2 eV. Each energy had a search for lower electronic states. rev-vdW-DF2's also tested for a magnet, and the other methods have spin only where it found one. Each layer is the lowest that was found with every copy whole and touching the slab, and with no atom of the slab over about 1.8 Å from its site. It has to repeat with the cell, so an order that doesn't fit is missed. Copies may not come within bonding distance, of about 1.25 single bonds, except by metal, Si or B atoms, or as bare P. Nothing here tests a layer against breaking up, or against a compound of the film. The cell holds only a few copies, and some counts can't pack evenly in it. So where the binding jumps, and by how much, depends on the cell as well as on the ligand. ", "known_errors": ["Against 9 binding energies of H, O and small molecules on Ru, Rh and Ir, derived from measurements, the mean absolute error was 0.33 eV (29% of the mean size) in rev-vdW-DF2, 0.49 (43%) in r²SCAN+rVV10, 0.33 (29%) in optB88-vdW and 0.29 (25%) in RPBE. In rev-vdW-DF2, all of them were too strong. RPBE's error is mostly that of NH₃ and two alkanes, which it binds too weakly or not at all. In rev-vdW-DF2, 7 differences between them of over 0.2 eV (0.61 on average) were 25% off, and 100% had the right sign. So rev-vdW-DF2 missed our pass mark (0.2 eV and 25%, with differences under 50% off and 85% right in sign). Trends between faces are barely tested. No measured case had a halogen, a precursor or a large ligand, or was on Mo or a compound.", "Against the 7 densest layers seen in vacuum on Ru and Rh, the mean absolute error was 0.10 of a layer (17% of the mean size) in rev-vdW-DF2, 0.14 (23%) in r²SCAN+rVV10, 0.10 (17%) in optB88-vdW and 0.08 (14%) in RPBE. Ours end where one more molecule binds by under 30 kT, partly at assumed temperatures, and Cl's and Br's were 56% and 31% too dense in rev-vdW-DF2, though slow sticking may limit the measured ones. Against 2 measured falls of binding with coverage on Ru, the mean absolute error was 0.18 eV (41% of the mean size) in rev-vdW-DF2, 0.15 (34%) in r²SCAN+rVV10, 0.18 (40%) in optB88-vdW and 0.07 (16%) in RPBE. So rev-vdW-DF2 met our pass mark (20% in the layers, and 0.2 eV and 50% in the falls). No measured case was of a large ligand, or on Mo or a compound.", "For 42 random fragments and faces, a search twice as long from another seed differed by 0.010 eV a copy on average over 216 counts (4% of their mean change with coverage), and 0.24 at worst, where no atom of the slab had moved by over 0.8 Å. Where one had, it was 0.037 eV a copy on average over 69 counts (11% of their mean change with coverage), and 0.23 at worst.", "In 54 random cases with no spin in the narrower cells, VASP's r²SCAN+rVV10 gave the changes in a copy's mean energy with coverage within 0.011 eV of this program's on average (2.4% of their mean size), and 0.05 eV at worst."], "search": "At each count the learned potential PET-MAD began 80 to 96 relaxations, of ordered and random arrangements and of changes to the lowest. Another learned potential also ranked the lowest, with short anneals. DFT relaxed up to 5 of each count, and a lower one may exist.", "reaction": "6 CH4(g) → (MeCp)* + 8.5 H2(g)", "how_to_read": "A further copy's energy is the mean for those added since the row before. Structures have z from the clean slab's highest atom, and leave out H. Distances between copies leave out H.", "clean_face_in_rev-vdW-DF2": {"sides_Å": [[13.55, 0.0], [-4.03, 11.8]], "repeats_of_its_smallest_cell": 11, "work_function_eV": 2.94, "highest_atoms_Å": "Si 5.81 9.12 -2.07; Si 8.15 5.90 -2.07; Si 10.48 2.68 -2.07; Si 0.52 10.20 -2.07; Si 2.85 6.98 -2.07; Si 5.18 3.76 -2.07; Si 7.52 0.54 -2.07; Si -2.44 8.05 -2.07; Si -0.11 4.83 -2.07; Si 2.22 1.61 -2.07; Si 8.78 11.27 -2.07; Si 4.33 8.05 -0.40; Si 6.67 4.83 -0.40; Si 9.00 1.61 -0.40; Si -0.96 9.12 -0.40; Si 1.37 5.90 -0.40; Si 3.70 2.68 -0.40; Si 2.00 11.27 -0.40; Si 9.63 6.98 -0.40; Si 11.96 3.76 -0.40; Si 0.74 0.54 -0.40; Si 7.30 10.19 -0.40; Sc 6.98 7.51 0.00; Sc 9.31 4.29 0.00; Sc 11.65 1.07 0.00; Sc 1.69 8.59 0.00; Sc 4.02 5.37 0.00; Sc 6.35 2.15 0.00; Sc 4.65 10.73 0.00; Sc -1.28 6.44 0.00; Sc 1.06 3.22 0.00; Sc 3.39 0.00 0.00; Sc 9.94 9.66 0.00"}, "layers": [{"copies": 1, "per_nm²": 0.6, "each_further_copy_eV": {"rev-vdW-DF2": 4.27, "r²SCAN+rVV10": 5.02, "optB88-vdW": 4.17, "RPBE": 6.03, "range": "1.86 eV, 38% of their mean size (0.85 eV without RPBE)", "signs": "agree"}, "in_rev-vdW-DF2": {"copies_by_their_bonds": {"C to 1 Sc (×6)": 1}, "bonds_to_the_slab_Å": {"C–Sc": "2.53 to 2.75"}, "mean_bader_charge_e": -0.76, "work_function_eV": 3.05, "largest_move_of_a_slab_atom_Å": 0.39, "structure_Å": "C 10.03 4.80 2.65; C 11.24 5.68 2.57; C 11.24 7.10 2.61; C 12.58 7.55 2.68; C 13.42 6.41 2.68; C 12.60 5.26 2.61"}}, {"copies": 2, "per_nm²": 1.3, "each_further_copy_eV": {"rev-vdW-DF2": 4.25, "r²SCAN+rVV10": 4.99, "optB88-vdW": 4.12, "RPBE": 6.1, "range": "1.98 eV, 41% of their mean size (0.87 eV without RPBE)", "signs": "agree"}, "mean_of_all_copies_eV": {"rev-vdW-DF2": 4.26, "r²SCAN+rVV10": 5.0, "optB88-vdW": 4.14, "RPBE": 6.07}, "in_rev-vdW-DF2": {"copies_by_their_bonds": {"C to 1 Sc (×6)": 2}, "bonds_to_the_slab_Å": {"C–Sc": "2.53 to 2.75"}, "to_the_nearest_other_copy_Å": "3.77", "mean_bader_charge_e": -0.75, "work_function_eV": 3.15, "largest_move_of_a_slab_atom_Å": 0.4, "structure_Å": "C 13.87 2.69 2.66; C 12.67 1.81 2.57; C 11.31 2.23 2.61; C 10.48 1.08 2.67; C 11.32 -0.06 2.67; C 12.67 0.39 2.61; C 6.30 7.04 2.64; C 5.09 6.15 2.57; C 3.73 6.58 2.61; C 2.91 5.43 2.69; C 3.75 4.29 2.69; C 5.09 4.73 2.61"}}, {"copies": 3, "per_nm²": 1.9, "each_further_copy_eV": {"rev-vdW-DF2": 4.42, "r²SCAN+rVV10": 5.14, "optB88-vdW": 4.26, "RPBE": 6.51, "range": "2.25 eV, 44% of their mean size (0.88 eV without RPBE)", "signs": "agree"}, "mean_of_all_copies_eV": {"rev-vdW-DF2": 4.31, "r²SCAN+rVV10": 5.05, "optB88-vdW": 4.18, "RPBE": 6.21}, "in_rev-vdW-DF2": {"copies_by_their_bonds": {"C to 1 Sc (×6)": 3}, "bonds_to_the_slab_Å": {"C–Sc": "2.50 to 2.80"}, "to_the_nearest_other_copy_Å": "3.37 to 3.59", "mean_bader_charge_e": -0.74, "work_function_eV": 3.25, "largest_move_of_a_slab_atom_Å": 0.43, "structure_Å": "C 9.40 -0.63 2.63; C 10.55 0.32 2.57; C 11.94 -0.02 2.64; C 12.68 1.19 2.70; C 11.77 2.27 2.68; C 10.46 1.74 2.59; C 5.59 1.65 2.63; C 4.45 0.67 2.58; C 3.05 0.92 2.66; C 2.38 -0.33 2.70; C 3.36 -1.36 2.65; C 4.63 -0.74 2.58; C 2.49 8.00 2.62; C 3.29 6.74 2.56; C 2.76 5.43 2.68; C 3.84 4.52 2.79; C 5.05 5.25 2.72; C 4.71 6.62 2.57"}}, {"copies": 4, "per_nm²": 2.5, "each_further_copy_eV": {"rev-vdW-DF2": 4.66, "r²SCAN+rVV10": 5.38, "optB88-vdW": 4.46, "RPBE": 6.89, "range": "2.43 eV, 45% of their mean size (0.92 eV without RPBE)", "signs": "agree"}, "mean_of_all_copies_eV": {"rev-vdW-DF2": 4.4, "r²SCAN+rVV10": 5.13, "optB88-vdW": 4.25, "RPBE": 6.38}, "in_rev-vdW-DF2": {"copies_by_their_bonds": {"C to 1 Sc (×6)": 3, "C to 1 Sc (×4)": 1}, "bonds_to_the_slab_Å": {"C–Sc": "2.50 to 2.77"}, "to_the_nearest_other_copy_Å": "3.33 to 3.57", "mean_bader_charge_e": -0.74, "work_function_eV": 3.32, "largest_move_of_a_slab_atom_Å": 0.48, "structure_Å": "C 7.51 7.46 2.74; C 8.95 7.08 2.59; C 9.43 5.74 2.49; C 10.85 5.79 2.40; C 11.24 7.15 2.42; C 10.06 7.95 2.54; C 9.34 -0.62 2.64; C 10.53 0.28 2.58; C 11.90 -0.12 2.64; C 12.70 1.05 2.73; C 11.84 2.17 2.73; C 10.50 1.70 2.63; C 5.57 1.74 2.64; C 4.46 0.73 2.59; C 3.04 0.92 2.66; C 2.43 -0.36 2.70; C 3.45 -1.34 2.67; C 4.69 -0.67 2.59; C 1.99 7.80 2.60; C 2.87 6.59 2.57; C 2.45 5.23 2.62; C 3.61 4.43 2.79; C 4.74 5.27 2.82; C 4.28 6.61 2.68"}}, {"copies": 5, "per_nm²": 3.1, "each_further_copy_eV": {"rev-vdW-DF2": 6.08, "r²SCAN+rVV10": 6.8, "optB88-vdW": 5.88, "RPBE": 8.14, "range": "2.26 eV, 34% of their mean size (0.92 eV without RPBE)", "signs": "agree"}, "mean_of_all_copies_eV": {"rev-vdW-DF2": 4.74, "r²SCAN+rVV10": 5.46, "optB88-vdW": 4.58, "RPBE": 6.73}, "in_rev-vdW-DF2": {"copies_by_their_bonds": {"C to 1 Sc (×6)": 2, "C to 1 Sc (×2); H to 1 Sc (×2)": 1, "C to 1 Sc (×2)": 1, "C to 1 Sc (×6); H to 1 Sc (×2)": 1}, "bonds_to_the_slab_Å": {"C–Sc": "2.42 to 2.71", "H–Sc": "2.15 to 2.29"}, "to_the_nearest_other_copy_Å": "3.07 to 3.26", "mean_bader_charge_e": -0.7, "work_function_eV": 3.65, "largest_move_of_a_slab_atom_Å": 0.62, "structure_Å": "C 2.18 7.89 2.57; C 3.06 6.68 2.53; C 4.48 6.63 2.61; C 4.88 5.29 2.77; C 3.72 4.49 2.79; C 2.60 5.34 2.63; C 9.67 6.97 5.30; C 9.12 7.71 4.12; C 9.68 8.87 3.54; C 8.93 9.22 2.39; C 7.84 8.26 2.29; C 7.98 7.37 3.38; C 13.07 3.51 4.14; C 12.07 4.35 3.41; C 12.32 5.62 2.85; C 11.14 6.10 2.24; C 10.13 5.09 2.42; C 10.71 4.05 3.18; C 5.41 1.71 2.55; C 4.25 0.76 2.54; C 2.86 1.07 2.57; C 2.13 -0.14 2.61; C 3.05 -1.21 2.61; C 4.35 -0.66 2.56; C 7.32 12.79 2.55; C 6.04 12.02 2.59; C 4.70 12.50 2.63; C 3.86 11.41 2.94; C 4.66 10.25 3.11; C 6.00 10.64 2.91"}}, {"copies": 7, "per_nm²": 4.4, "each_further_copy_eV": {"rev-vdW-DF2": 6.67, "r²SCAN+rVV10": 7.44, "optB88-vdW": 6.48, "RPBE": 8.98, "range": "2.50 eV, 34% of their mean size (0.96 eV without RPBE)", "signs": "agree"}, "mean_of_all_copies_eV": {"rev-vdW-DF2": 5.29, "r²SCAN+rVV10": 6.03, "optB88-vdW": 5.12, "RPBE": 7.38}, "in_rev-vdW-DF2": {"copies_by_their_bonds": {"C to 1 Sc (×5)": 2, "C to 1 Sc (×2); H to 1 Sc": 2, "C to 1 Sc (×2); H to 1 Sc (×2)": 1, "C to 1 Sc (×2)": 1, "C to 1 Sc (×4)": 1}, "bonds_to_the_slab_Å": {"C–Sc": "2.40 to 2.77", "H–Sc": "2.12 to 2.24"}, "to_the_nearest_other_copy_Å": "2.91 to 3.13", "mean_bader_charge_e": -0.65, "work_function_eV": 3.95, "largest_move_of_a_slab_atom_Å": 0.44, "structure_Å": "C 3.17 12.84 2.63; C 4.09 11.69 2.47; C 5.50 11.81 2.40; C 6.06 10.52 2.39; C 5.00 9.59 2.43; C 3.78 10.31 2.47; C -1.86 6.03 4.43; C -0.76 6.80 3.78; C 0.43 7.19 4.44; C 1.16 8.04 3.61; C 0.50 8.17 2.36; C -0.73 7.36 2.48; C 1.16 3.68 4.90; C 0.32 2.85 3.98; C -0.09 1.52 4.27; C -0.91 1.06 3.26; C -1.00 2.06 2.23; C -0.22 3.20 2.72; C 5.61 3.47 2.66; C 4.59 4.53 2.52; C 4.83 5.93 2.52; C 3.58 6.59 2.45; C 2.56 5.61 2.41; C 3.19 4.34 2.44; C 8.17 3.12 5.81; C 8.74 3.66 4.54; C 9.81 3.09 3.81; C 9.98 3.84 2.62; C 9.03 4.90 2.64; C 8.28 4.79 3.83; C 0.75 11.17 4.29; C -0.33 11.47 3.29; C -0.71 12.78 2.88; C -1.96 12.72 2.24; C -2.36 11.35 2.20; C -1.35 10.59 2.85; C 7.62 9.82 5.71; C 8.02 9.12 4.45; C 9.16 9.38 3.68; C 9.13 8.61 2.49; C 7.90 7.82 2.55; C 7.27 8.13 3.78"}}], "denser_layers": "With 8 copies PET-MAD's relaxations left no such layer: two copies came within bonding distance (29 starts); a copy rose out of contact with the slab (3 starts). DFT didn't try that count. So the last row is where the search ended, and a real layer may saturate before or after it.", "whether_the_methods_agree_on_further_copies": {"margin_eV": 0.05, "on_each_member's_sign": {"agree": 6, "disagree": 0}, "on_each_pair's_order": {"agree": 14, "disagree": 0, "too_close_to_tell": 1}}, "run_times": ["a search for a fragment's layers with the learned potential PET-MAD (231 atoms): 7,414 s on 16 vCPUs (AMD EPYC).", "anneals by molecular dynamics, and relaxations with a learned potential, and not DFT, 6 runs (101 to 179 atoms): 100 to 185 s each on one shared H100.", "relaxations with a learned potential, and not DFT, 6 runs (101 to 179 atoms): 2 to 4 s each on one shared H100.", "rev-vdW-DF2 relaxation of a slab in our DFT code, 27 runs (88 to 179 atoms): 95 to 947 s each on 16 vCPUs (AMD EPYC, Intel Xeon).", "rev-vdW-DF2 single point on a slab in our DFT code, with a search for lower electronic states, 8 runs (88 to 179 atoms): 34 to 1,039 s each on 16 vCPUs (AMD EPYC, Intel Xeon).", "r²SCAN+rVV10 single point on a slab in our DFT code, with a search for lower electronic states, 7 runs (88 to 179 atoms): 126 to 300 s each on 16 vCPUs (AMD EPYC, Intel Xeon).", "optB88-vdW single point on a slab in our DFT code, with a search for lower electronic states, 7 runs (88 to 179 atoms): 49 to 81 s each on 16 vCPUs (AMD EPYC, Intel Xeon).", "RPBE single point on a slab in our DFT code, with a search for lower electronic states, 7 runs (88 to 179 atoms): 32 to 83 s each on 16 vCPUs (AMD EPYC, Intel Xeon)."]}